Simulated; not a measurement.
{"formula": "Nb2VW2Mo4", "space_group": "C2/m", "property": "electric field gradients and quadrupole couplings", "method": {"name": "r²SCAN", "program": "dft", "known_error": "In our tests on 74 crystals, 83 quadrupole couplings of various elements lay typically 10% from the measured ones, and within 25% four times in five, though small ones can be far off."}, "notes": ["The gradients are for atoms at rest. Vzz is the tensor's principal value of largest size. A coupling is the size of eQVzz/h, for the isotope's tabulated quadrupole moment Q (Stone, IAEA, INDC(NDS)-0833, 2021). A site's number counts its element's sites in the structure's order.", "Spin–orbit coupling is left out, which can move the gradients at and beside W. In our tests it moved some heavy elements' by next to nothing, and Bi's in Bi₂Se₃ by over half.", "We haven't compared a gradient at W with measurement, so the known error doesn't cover it."], "caution": "Some of these results are doubtful; see the notes after them.", "structure": {"cell": {"a": 13.475, "b": 3.164, "c": 7.075, "beta": 108.49}, "sites": [["Nb", "4i", 0.3362, 0, 0.9985], ["V", "2a", 0, 0, 0], ["W", "4i", 0.1095, 0, 0.6624], ["Mo", "4i", 0.2224, 0, 0.3378], ["Mo", "4i", 0.4447, 0, 0.6672]], "relaxed_in": "r²SCAN", "starting_structure": "a calculated one from the Alexandria database"}, "values": {"sites": {"Nb": {"Vzz_1e21_V_per_m2": 2.56, "asymmetry": 0.52, "Vzz_axis": "along a", "isotope": "93Nb", "quadrupole_coupling_size_MHz": 19.8, "highest_NQR_line_MHz": 3.22}, "V": {"Vzz_1e21_V_per_m2": 0.54, "asymmetry": 0.84, "isotope": "51V", "quadrupole_coupling_size_MHz": 0.68, "highest_NQR_line_MHz": 0.135}, "W": {"Vzz_1e21_V_per_m2": -2.43, "asymmetry": 0.15}, "Mo1": {"Vzz_1e21_V_per_m2": -2.06, "asymmetry": 0.45, "isotope": "95Mo", "quadrupole_coupling_size_MHz": 1.1, "highest_NQR_line_MHz": 0.317}, "Mo2": {"Vzz_1e21_V_per_m2": 0.73, "asymmetry": 0.86, "isotope": "95Mo", "quadrupole_coupling_size_MHz": 0.387, "highest_NQR_line_MHz": 0.105}}}, "ground_state": {"method": "r²SCAN", "program": "dft", "energy_above_hull_meV_per_atom": 57, "magnetic_order": "none"}, "notes_on_the_results": {"notes": ["By Löwdin's projections, Nb's d orbitals hold 4.40 electrons, and dxy + dx²−y² − (dxz + dyz)/2 − dz² is −0.03, with z along the axis of Vzz. These counts move charge from anions to cations, so they compare only between sites with like neighbours, and to about 0.03 electron. A positive imbalance makes Vzz more positive, but uneven p orbitals, which aren't counted, often outweigh it.", "At V, W, Mo1 and Mo2, a coarser mesh of k-points may change the gradient by up to a quarter, or by 0.04 × 10²¹ V/m² where it is small.", "Where the asymmetry is near 1, Vzz's sign and axis say little."]}, "run_times": {"this_property": ["r²SCAN single point with electric field gradients, 2 runs (9 atoms): 59 s (1,323 k-points) and 69 s (2,916 k-points) on 16 vCPUs (Intel Xeon).", "r²SCAN single point (9 atoms, 648 k-points): 11 s on 16 vCPUs (AMD EPYC).", "Together these used 37 vCPU-minutes."]}}